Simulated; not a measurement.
{"formula": "AgZn4", "space_group": "Immm", "property": "electric field gradients and quadrupole couplings", "method": {"name": "r²SCAN", "program": "dft", "known_error": "In our tests on 74 crystals, 83 quadrupole couplings of various elements lay typically 10% from the measured ones, and within 25% four times in five, though small ones can be far off."}, "notes": ["The gradients are for atoms at rest. Vzz is the tensor's principal value of largest size. A coupling is the size of eQVzz/h, for the isotope's tabulated quadrupole moment Q (Stone, IAEA, INDC(NDS)-0833, 2021). A site's number counts its element's sites in the structure's order."], "caution": "Some of these results are doubtful; see the notes after them.", "values": {"sites": {"Ag": {"Vzz_1e21_V_per_m2": 2.02, "asymmetry": 0.69}, "Zn1": {"Vzz_1e21_V_per_m2": -2.74, "asymmetry": 0.61, "Vzz_axis": "along c (along its bonds to Ag and Zn)", "isotope": "67Zn", "quadrupole_coupling_size_MHz": 8.08, "highest_NQR_line_MHz": 2.28}, "Zn2": {"Vzz_1e21_V_per_m2": -1.59, "asymmetry": 0.46, "Vzz_axis": "along c (towards a neighbouring Zn)", "isotope": "67Zn", "quadrupole_coupling_size_MHz": 4.68, "highest_NQR_line_MHz": 1.35}}}, "structure": {"cell": {"a": 2.922, "b": 3.766, "c": 13.466}, "sites": [["Ag", "2a", 0, 0, 0], ["Zn", "4i", 0, 0, 0.2018], ["Zn", "4i", 0, 0, 0.3961]], "relaxed_in": "r²SCAN", "starting_structure": "a calculated one from the Alexandria database"}, "ground_state": {"method": "r²SCAN", "program": "dft", "energy_above_hull_meV_per_atom": 39, "magnetic_order": "none"}, "notes_on_the_results": {"notes": ["At Zn2, a coarser mesh of k-points changes the gradient by 7%.", "At Ag, a coarser mesh of k-points may change the gradient by up to a quarter, or by 0.04 × 10²¹ V/m² where it is small."]}, "run_times": {"this_property": ["r²SCAN single point with electric field gradients (5 atoms, 5,400 k-points): 14 s on 16 vCPUs (AMD EPYC).", "r²SCAN single point with electric field gradients (5 atoms, 2,688 k-points): 30 s on 4 vCPUs (AMD EPYC).", "Together these used 5.7 vCPU-minutes."]}}